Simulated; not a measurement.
{"formula": "NaNiGaF6", "space_group": "P4_2nm", "property": "refractive index and optical absorption", "method": {"name": "r²SCAN+U by independent particles, moved to HSE06's gap, without excitons, local fields, phonons or spin–orbit coupling", "program": "dft", "known_error": "We have no test on magnets, and in our tests on 54 other crystals with direct gaps over 1.2 eV, it missed the refractive index measured below the gap by 3% on average."}, "notes": ["In a magnet one shift for all transitions is crude, and those within an ion's own shell, which colour many such crystals, are missing.", "The onsets share the error of HSE06's gap. In our tests on 44 magnetic insulators of 3d metals, HSE06 missed the measured gap, mostly an edge of absorption, by 0.7 eV on average, and was usually too wide.", "The remaining notes are on the crystal's structure and ground state.", "In our tests on five chlorides and bromides, the gap in r²SCAN with a U was up to 1.5 eV too narrow. We have tested no fluoride, whose gap may be several eV too narrow.", "r²SCAN+U can choose the wrong magnetic order, or give one to a crystal that really has none."], "values": {"refractive_index_at_long_wavelengths": 1.46, "electronic_permittivity": 2.13, "refractive_index_at_589_nm": 1.47, "refractive_index_at_589_nm_by_polarisation": {"across c": 1.46, "along c": 1.48}, "birefringence_at_long_wavelengths": 0.021, "birefringence_at_589_nm": 0.022, "abbe_number": 82, "onset_of_direct_absorption_at_1_per_μm_eV": 6.61, "onset_above_band_gap_eV": 0.15, "onset_of_direct_absorption_at_10_per_μm_eV": 8.04, "direct_absorption_at_589_nm_per_μm": 0, "efficiency_of_an_ideal_solar_cell_0.5_μm_thick_by_direct_absorption_percent": 0.0}, "structure": {"cell": {"a": 4.758, "c": 9.274}, "sites": [["Na", "2a", 0, 0, 0], ["Ni", "2a", 0, 0, 0.3296], ["Ga", "2a", 0, 0, 0.6662], ["F", "4c", 0.1787, 0.1787, 0.5065], ["F", "4c", 0.2013, 0.2013, 0.8102], ["F", "4c", 0.2178, 0.2178, 0.1782]], "relaxed_in": "r²SCAN+U (U = 2.4 eV on Ni)", "starting_structure": "a calculated one from the Alexandria database"}, "ground_state": {"method": "r²SCAN+U", "program": "dft", "energy_above_hull_meV_per_atom": 14, "magnetic_order": "antiferromagnetic"}, "notes_on_the_results": {"notes": ["Every transition is moved up by 1.10 eV, which makes the least direct gap 6.46 eV, as in HSE06. That is also its band gap.", "The transition across r²SCAN+U's least direct gap is forbidden or nearly so: its Kane energy 2|p|²/m is under 0.01 eV. No transition at that point up to 3.0 eV higher has a mean Kane energy of 1 eV.", "The polarisations' onsets lie close together: their spread, from where one reaches 1 per μm to where all do, is 0.03 eV.", "Up to 13 eV, the mean ε₂, smoothed by 0.1 eV, has peaks of 0.17 at 7.0 eV, 1.0 at 8.4 eV and 1.2 at 9.5 eV."]}, "run_times": {"this_property": ["HSE06 single point with band energies (36 atoms, 12 k-points, bands at 4 k-points, spin-polarised): 2.3 min on 16 vCPUs (Intel Xeon).", "r²SCAN+U single point with independent-particle optics (36 atoms, 96 k-points, 280 bands, k·p interpolation between the k-points, spin-polarised): 5.7 min on 16 vCPUs (Intel Xeon).", "r²SCAN+U single point with independent-particle optics (36 atoms, 96 k-points, 1 k-point for the optics, 83 empty bands, spin-polarised): 2.8 min on 16 vCPUs (Intel Xeon).", "Together these used 2.9 vCPU-hours."]}}